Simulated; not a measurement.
{"formula": "TbV4Fe8", "space_group": "I4/mmm", "property": "orbital make-up of the electronic states", "method": {"name": "r²SCAN, with Löwdin's projections of the states", "program": "our DFT code", "known_error": "In our tests on 61 crystals, our DFT code and VASP agreed within 0.05 eV on a centre and 1 point on a share nine times in ten, but another choice of orbitals often changes a share by 10 to 60% of itself, and typically moves a centre by 0.1 eV, or by 0.3 for an early metal's d and 0.7 for a metal's p."}, "notes": ["Our DFT code projects the states on free atoms' orbitals, made orthogonal by Löwdin's method, and our own script averages over energy, so counts and shares are approximate.", "A shell's centre is the mean energy of the middle 80% of its filled states, over all its element's atoms, and its marks are the means around their 10% and 90% points. Its count includes its share of the bonds, so a formally empty shell has one too.", "Energies are from the Fermi level, and states are counted down to −12 eV, or −17 for Tb 5d and V 3d. A shell may have gaps between its marks, so its centre is a mean and needn't be a level. Weight in a distant band can pull a mark far out, and the centre too.", "Densities of states are of both spins, and are converged to about 5%, except beside narrow peaks and in dips. Those at the Fermi level are averaged over about 0.1 eV, so beside a steep edge they take in its tail.", "The rest of the states lies in shells that aren't named, such as most elements' outer s, or in no orbital, as between the atoms. Most metals' empty p shells aren't projected on, so their neighbours' counts and shares take in part of that weight.", "The d shell of Tb is wide enough to take in part of the neighbours' states, so its weight in the filled states and at the Fermi level can be too high.", "The remaining notes are on the crystal's structure and ground state.", "Tb is calculated as trivalent, with its 4f electrons held in the core, so their moment and levels are left out. Its PAW file is pslibrary's, regenerated with an added f projector that was set by agreement with VASP.", "r²SCAN puts the magnetic metals Cr, Fe and Co too low in energy beside many of their compounds, so one that has been made can seem unstable, most of all where that element is among its competing phases.", "r²SCAN can give a metal moments that are too large, or that the real one lacks, and can choose the wrong order."], "values": {"filled_shells": {"Tb 5d": {"electrons_per_atom": 2.5, "centre_eV": -2.39, "lower_mark_eV": -4.7, "upper_mark_eV": -0.5}, "V 3d": {"electrons_per_atom": 3.9, "centre_eV": -2.11, "lower_mark_eV": -4.0, "upper_mark_eV": -0.6}, "Fe 3d": {"electrons_per_atom": 6.8, "centre_eV": -2.63, "lower_mark_eV": -4.3, "upper_mark_eV": -0.9}}, "states_at_the_fermi_level_per_eV_per_atom": 0.54, "mean_states_per_eV_per_atom_in_ranges_from_the_fermi_level": {"−1.5 to 0 eV": 1.04, "−0.3 to 0 eV": 0.7, "0 to 0.3 eV": 0.66, "0 to 1.5 eV": 1.11}, "shares_at_the_fermi_level_percent": {"V 3d": 40, "Fe 3d": 34, "Tb 5d": 6, "the rest": 20}, "states_at_the_fermi_level_per_eV_per_atom_of_its_element": {"Tb 5d": 0.43, "V 3d": 0.71, "Fe 3d": 0.3}}, "structure": {"cell": {"a": 8.618, "c": 4.745}, "sites": [["Tb", "2a", 0, 0, 0], ["V", "8i", 0.3581, 0, 0], ["Fe", "8f", 0.25, 0.25, 0.25], ["Fe", "8j", 0.2727, 0.5, 0]], "relaxed_in": "r²SCAN", "starting_structure": "a calculated one from the Materials Project"}, "ground_state": {"method": "r²SCAN", "program": "our DFT code", "energy_above_hull_meV_per_atom": 76, "magnetic_order_without_4f_moments": "ferrimagnetic"}, "notes_on_the_results": {"notes": ["Within 1.5 eV of the Fermi level the density of states, per eV and atom and averaged over about 0.1 eV, is highest (1.88) at −1.45 eV. Within 1.5 eV of the Fermi level it is lowest (0.54) at the Fermi level."]}, "run_times": {"this_property": ["Our DFT code, r²SCAN single point with density of states (13 atoms, 9×9×9 k-mesh, 16×16×16 k-mesh for the density of states, spin-polarised): 1.8 min on 16 vCPUs (AMD EPYC)."]}}